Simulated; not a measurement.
{"formula": "CuN3", "space_group": "I4_1/amd", "property": "refractive index and optical absorption", "method": {"name": "r²SCAN+rVV10 by independent particles, moved to HSE06's gap, without excitons, local fields, phonons or spin–orbit coupling", "program": "dft", "known_error": "In our tests on 54 crystals with direct gaps over 1.2 eV, it missed the refractive index measured below the gap by 3% on average, while Abbe numbers were about a quarter too high, and absorption near the edge was often only half the measured."}, "notes": ["Local fields, which are strong in a molecule or a molecular ion, would lower the index most along its bonds, and can halve the birefringence.", "The onsets share the error of HSE06's gap. In our tests on 80 compounds of Cu or Ag, HSE06 missed the measured gap by 0.35 eV on average, and was usually too narrow.", "The remaining notes are on the crystal's structure and ground state.", "r²SCAN makes azides too stable beside N₂. So an azide can seem stable though the real one would release energy by giving off N₂."], "caution": "Some of these results are doubtful; see the notes after them.", "structure": {"origin_choice": 2, "cell": {"a": 7.916, "c": 5.81}, "sites": [["Cu", "8c", 0, 0, 0], ["N", "8d", 0, 0, 0.5], ["N", "16h", 0, 0.0653, 0.6824]], "relaxed_in": "r²SCAN+rVV10", "starting_structure": "a calculated one from the Materials Project"}, "values": {"refractive_index_at_long_wavelengths": 2.57, "electronic_permittivity": 6.6, "refractive_index_at_589_nm": 2.95, "refractive_index_at_589_nm_by_polarisation": {"across c": 2.48, "along c": 3.72}, "birefringence_at_long_wavelengths": 1.078, "birefringence_at_589_nm": 1.236, "abbe_number": null, "onset_of_direct_absorption_at_1_per_μm_eV": 2.08, "onset_above_band_gap_eV": 0.04, "onset_of_direct_absorption_at_10_per_μm_eV": 2.69, "direct_absorption_at_589_nm_per_μm": 1.3, "efficiency_of_an_ideal_solar_cell_0.5_μm_thick_by_direct_absorption_percent": 19.7}, "ground_state": {"method": "r²SCAN+rVV10", "program": "dft", "energy_above_hull_meV_per_atom": 598, "magnetic_order": "none"}, "notes_on_the_results": {"notes": ["Every transition is moved up by 0.96 eV, which makes the least direct gap 2.04 eV, as in HSE06. That is also its band gap.", "The transition across r²SCAN+rVV10's least direct gap, at Γ, is weak: its Kane energy 2|p|²/m is 0.92 eV, as a mean over polarisations (1.4 across c and 0.00 along c). That is summed over the 2 transitions within about 0.03 eV of the lowest. The first transition at that point whose mean Kane energy is 1 eV or more lies 0.54 eV higher.", "Some polarisation reaches 1 per μm at 2.06 eV, and at 2.43 eV all of them do, a spread of 0.38 eV. By axis, it is first reached at 2.06 eV across c and 2.43 eV along c.", "Up to 9 eV, the mean ε₂, smoothed, has peaks of 11 at 4.1 eV, 8.3 at 4.9 eV and 4.9 at 6.8 eV.", "Light of 589 nm lies above the direct gap, so the index there is the real part of a complex one, which we haven't tested and which can change fast with the wavelength. The mean index rises by 0.3665 from 656 to 486 nm, for an Abbe number of 5.3, which doesn't count, since the crystal absorbs at or near those wavelengths.", "Sunlight (AM1.5G) offers 13.7 mA/cm² above the band gap of 2.04 eV, of which a film 500 nm thick on a mirror, with no reflection at its front, absorbs 12.3. With only the radiative loss of a perfect absorber with that gap, a film's efficiency would be 19.7%.", "The remaining notes are on the crystal's structure and ground state.", "The crystal's relaxation began in space group I4_1/a with 16 atoms in the primitive cell, and ended within 0.03 Å of the higher symmetry of space group I4_1/amd.", "The crystal's strongest bonds, judged by their lengths, formed chains before its relaxation, and now form a three-dimensional network.", "At its size, the gap in r²SCAN+rVV10 is typically 20 to 40% too narrow, by our tests, and can be under half the real one."]}, "run_times": {"this_property": ["HSE06 single point with band energies (16 atoms, 5×5×5 k-mesh, bands at 1 k-point): 54 s on 16 vCPUs (Intel Xeon).", "r²SCAN+rVV10 single point with independent-particle optics, 2 runs (16 atoms, 96 k-points): 12 s (1 k-point for the optics, 21 empty bands) and 88 s (43 empty bands) on 4 vCPUs (AMD EPYC).", "Together these used 21 vCPU-minutes."]}}